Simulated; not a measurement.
{"formula": "MgSn4", "space_group": "I4/mmm", "property": "electric field gradients and quadrupole couplings", "method": {"name": "r²SCAN", "program": "dft", "known_error": "In our tests on 74 crystals, 83 quadrupole couplings of various elements lay typically 10% from the measured ones, and within 25% four times in five, though small ones can be far off."}, "notes": ["The gradients are for atoms at rest. Vzz is the tensor's principal value of largest size. A coupling is the size of eQVzz/h, for the isotope's tabulated quadrupole moment Q (Stone, IAEA, INDC(NDS)-0833, 2021).", "Spin–orbit coupling is left out, which can move the gradients at and beside Sn. In our tests it moved some heavy elements' by next to nothing, and Bi's in Bi₂Se₃ by over half.", "The remaining notes are on the crystal's structure and ground state.", "r²SCAN puts grey tin, the reference for Sn, about 0.1 eV per atom too far below white tin, the metal (against the real difference in Mehl et al., arXiv:2010.07168). So a metal's formation energy can be about 0.1 eV too high for each Sn atom, as our fit to measured intermetallics also finds, with a wide scatter. That changes its energy above the hull only where elemental Sn is a competing phase."], "caution": "Some of these results are doubtful; see the notes after them.", "structure": {"cell": {"a": 7.088, "c": 5.828}, "sites": [["Mg", "2a", 0, 0, 0], ["Sn", "8h", 0.2955, 0.2955, 0]], "relaxed_in": "r²SCAN", "starting_structure": "a calculated one from the Alexandria database"}, "values": {"sites": {"Mg": {"Vzz_1e21_V_per_m2": 2.03, "asymmetry": 0.0, "Vzz_axis": "along c", "isotope": "25Mg", "quadrupole_coupling_size_MHz": 9.77, "highest_NQR_line_MHz": 2.93}, "Sn": {"Vzz_1e21_V_per_m2": -12.0, "asymmetry": 0.75}}}, "ground_state": {"method": "r²SCAN", "program": "dft", "energy_above_hull_meV_per_atom": 131, "magnetic_order": "none"}, "notes_on_the_results": {"notes": ["At Sn, a coarser mesh of k-points may change the gradient by up to a quarter, or by 0.04 × 10²¹ V/m² where it is small."]}, "run_times": {"this_property": ["r²SCAN single point with electric field gradients, 2 runs (5 atoms): 17 s (11×11×11 k-mesh) and 29 s (14×14×14 k-mesh) on 4 vCPUs (Intel Xeon)."]}}